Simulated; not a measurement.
{"material": "amorphous SiO₂/largely crystalline HfO₂ with an oxide layer of 75% Tb and 25% Mg", "family": "dipole layers between amorphous silica and largely crystalline hafnia", "design": {"dopant": "Tb", "codopant": "Mg", "share": 25}, "added_cations_1e14_per_cm2": {"Mg": 1.81, "Tb": 5.44}, "method": "Learned potentials made this structure. NEP89 quenched the two films, and PET-MAD relaxed them, and then, with every mass set to 25 u, melted the middle of the stack at 5000 K, held it at 3200 K for 4.5 ps, cooled it to 1400 K in 9 ps and then to 100 K, and relaxed it. r²SCAN in our DFT code at 500 eV (PAW, Γ point, dipole correction) then relaxed it for up to 12 steps, towards 0.12 eV/Å. Atoms tagged 0 stayed where the potentials put them, and those tagged 2 moved as one body. The undoped stacks' and crystalline oxides' values were calculated beforehand in our DFT code, with the same PAW files. A threshold shift is the vacuum step of a blank, which is the same stack with a layer of HfO₂, less this stack's. The learned potential is poor for open 4f shells, so it melted Y in place of Tb, and only the DFT relaxation tells the two apart. There Tb is trivalent, with its 4f electrons held in the core, so their levels are left out of the gap.", "check_against_measurements": "This method missed its check: for six elements, differences between mean shifts were 0.32 V off, where 0.25 was allowed and predicting no change gives 0.44. That supports a large change's direction, and not its size. The other quantities are unchecked. No measured shift was compared for Tb.", "limits": "There is no silicon channel, gate metal or fixed charge, and the layer was put at the interface by hand. The potentials have no explicit long-range electrostatics. PET-MAD's energies favour large dipoles more than r²SCAN's do, so it probably exaggerates differences between layers. The slab's free faces can set its gap. The melt's height is fixed by an assumed volume for each oxide, which the added thickness mostly repeats.", "note": "This is one small glass. Its step scatters from glass to glass by 0.6 to 1.2 V, depending on the layer, so only the mean of many is a prediction. A state's shares are as our DFT code divides it among the atoms, and another division would give other shares.", "caution": "Some of these results are doubtful; see the notes after them.", "zero_of_the_shifts": "The blank only adds HfO₂ to HfO₂, which should shift nothing, yet its vacuum step lies 0.26 ± 0.05 V from that of the stack with no layer, for an unknown cause. So the zero of these shifts is unsure by about that much, and those from the blank were mostly more negative than the measured ones.", "threshold_shift_of_all_cells_V": {"mean": -0.389, "standard_error": 0.071, "cells": 128, "mean_from_the_stack_with_no_layer": -0.124}, "r2SCAN": {"vacuum_step_hafnia_less_silica_eV": -1.714, "slab_gap_eV": 3.693, "highest_filled_state_shares": {"O": 0.94, "Si": 0.0, "Hf": 0.01, "Tb": 0.05, "Mg": 0.0}, "lowest_empty_state_shares": {"O": 0.4, "Si": 0.0, "Hf": 0.59, "Tb": 0.0, "Mg": 0.01}, "threshold_shift_V": 0.612, "largest_force_left_eV_per_angstrom": 0.114, "dopants": {"Mg": {"effective_coordination_number": 3.97, "oxygen_bond_angstrom": 1.993, "share_of_its_oxygens_on_Si": 0.5, "share_of_its_oxygens_on_Hf": 0.5}, "Tb": {"effective_coordination_number": 4.81, "oxygen_bond_angstrom": 2.255, "share_of_its_oxygens_on_Si": 0.6, "share_of_its_oxygens_on_Hf": 0.4}}, "Si_O_Si_bridges": 41, "oxygens_on_one_Si": 14, "O_O_bonds": 0}, "structure_from_the_learned_potentials": {"cell_angstrom": [10.5, 10.5, 29.0], "elements": "O Si O Si O O Si Si O Si O Si O O O O Si O O O O Si Si O O O Si O O O O O Si O O O O Si O O O O Si O O Si Si Si O O O Si O O Si O O O O O O Si Si O O O O O Si Si Si Si O O O O O Hf O Hf O Hf O O O O Hf O O O Hf O O O Hf Hf O O O O O Hf O O O Hf O O O O O Hf Hf Hf Hf Hf Hf O O Hf O O O O Hf Hf O Hf O O Hf O Hf O O O O Hf Hf Hf O O O O O O Tb Mg O Tb O Tb O O Tb O Tb Mg O Tb O O O", "tags": "1100011110000011101010000110011010101000100101000000110010011111111111001212111211112212122112111112212212221221121221222122121222221111221212111111111111111111111", "positions_angstrom": [[5.333, 6.511, 11.289], [6.894, 1.294, 10.647], [5.775, 4.204, 5.615], [0.482, 7.724, 6.258], [7.397, 4.171, 7.625], [2.544, 3.689, 10.075], [4.018, 0.868, 11.853], [5.007, 7.466, 12.615], [1.433, 2.462, 14.633], [7.151, 4.893, 6.178], [1.87, 5.605, 8.493], [2.647, 4.184, 8.504], [4.549, 8.046, 6.516], [10.038, 4.964, 7.489], [6.86, 2.582, 9.676], [8.071, 8.498, 13.752], [5.767, 7.238, 9.906], [0.224, 9.252, 5.714], [7.327, 7.778, 9.942], [6.677, 8.81, 7.629], [5.533, 1.359, 11.511], [1.114, 0.074, 6.166], [10.056, 5.0, 5.858], [2.691, 8.866, 8.419], [0.391, 0.531, 7.534], [0.261, 2.785, 11.427], [1.874, 3.178, 11.458], [0.072, 7.45, 7.833], [1.223, 1.496, 5.385], [10.246, 5.849, 10.01], [10.189, 0.465, 12.646], [8.544, 4.627, 5.354], [3.272, 9.008, 9.936], [0.797, 4.043, 5.378], [2.374, 8.114, 10.968], [3.434, 2.932, 5.669], [7.004, 10.392, 9.845], [5.918, 7.465, 7.147], [4.088, 4.281, 7.768], [10.306, 6.548, 5.376], [2.579, 7.676, 16.275], [8.363, 1.619, 7.719], [0.286, 5.98, 8.514], [8.106, 5.845, 12.96], [2.669, 10.062, 6.22], [1.21, 4.025, 14.229], [9.507, 0.617, 8.342], [7.537, 9.067, 8.974], [5.611, 6.534, 8.439], [2.092, 7.518, 6.206], [8.942, 9.605, 8.446], [4.738, 3.371, 6.572], [8.164, 1.613, 11.618], [9.935, 0.987, 9.865], [7.131, 2.637, 8.109], [1.788, 3.089, 7.631], [10.157, 4.408, 14.016], [5.706, 2.26, 7.342], [6.842, 6.506, 6.21], [5.653, 4.525, 16.123], [3.414, 10.476, 10.625], [9.786, 1.413, 11.421], [7.017, 6.863, 16.779], [1.83, 4.332, 12.649], [2.804, 1.983, 11.998], [4.79, 8.511, 9.796], [4.165, 0.523, 13.421], [0.677, 7.302, 12.962], [2.091, 8.057, 12.588], [7.511, 6.999, 13.888], [1.808, 2.898, 5.994], [3.081, 8.616, 6.854], [7.284, 3.138, 18.131], [2.109, 8.957, 23.642], [5.591, 0.127, 19.901], [5.61, 8.955, 23.638], [5.618, 5.377, 19.891], [0.41, 6.89, 19.433], [7.606, 8.157, 17.612], [3.86, 2.557, 23.204], [1.958, 5.048, 15.294], [3.828, 1.309, 19.488], [0.425, 0.187, 18.001], [0.444, 5.421, 17.976], [3.862, 4.027, 21.813], [7.362, 4.026, 21.822], [5.47, 4.062, 18.162], [2.118, 6.514, 23.587], [3.715, 5.475, 17.95], [0.359, 4.03, 21.826], [7.359, 2.553, 23.209], [2.098, 0.186, 20.042], [7.399, 0.201, 18.042], [9.109, 6.513, 23.594], [3.897, 6.769, 19.538], [0.447, 1.442, 19.602], [1.581, 10.414, 15.722], [5.586, 7.904, 19.332], [2.102, 5.435, 20.008], [2.113, 3.706, 23.634], [7.364, 1.301, 21.623], [5.732, 9.501, 17.792], [3.868, 6.555, 21.628], [0.352, 1.304, 21.628], [9.069, 5.447, 19.915], [5.612, 5.144, 22.11], [0.357, 9.275, 21.829], [7.362, 6.553, 21.632], [5.49, 7.332, 16.69], [3.858, 9.275, 21.822], [9.108, 3.704, 23.642], [9.159, 4.021, 18.248], [2.155, 4.031, 18.48], [3.861, 7.806, 23.215], [2.038, 9.297, 17.317], [0.359, 7.809, 23.222], [9.11, 5.145, 22.118], [2.157, 2.689, 19.921], [5.611, 1.261, 23.574], [7.36, 7.805, 23.218], [3.858, 1.3, 21.623], [9.177, 0.128, 19.922], [7.362, 9.273, 21.824], [5.611, 6.511, 23.588], [9.184, 9.539, 18.023], [0.358, 2.557, 23.212], [7.191, 1.928, 14.377], [5.611, 10.389, 22.105], [0.362, 6.556, 21.637], [9.108, 8.956, 23.646], [2.108, 10.392, 22.111], [5.607, 3.703, 23.635], [7.446, 6.888, 19.6], [3.744, 2.859, 17.923], [0.207, 8.054, 17.54], [9.172, 2.63, 19.681], [2.108, 1.265, 23.579], [9.108, 10.393, 22.112], [7.286, 1.575, 19.529], [2.113, 5.146, 22.112], [3.774, 10.23, 17.99], [9.106, 1.262, 23.585], [0.548, 2.837, 17.961], [5.482, 2.597, 19.687], [9.156, 3.399, 16.348], [5.507, 8.943, 12.481], [10.181, 9.35, 14.042], [1.022, 6.476, 16.39], [9.338, 10.138, 15.989], [10.494, 1.555, 16.149], [2.235, 7.887, 19.179], [4.067, 6.107, 15.569], [7.406, 5.698, 17.884], [1.856, 9.477, 13.26], [6.295, 0.001, 14.031], [3.446, 7.226, 13.168], [7.621, 3.821, 14.904], [2.378, 0.705, 14.118], [5.836, 6.764, 13.882], [10.1, 5.57, 12.106], [5.686, 9.922, 15.941], [9.16, 7.993, 19.611], [7.84, 6.474, 15.445]]}, "structure_after_r2SCAN": {"cell_angstrom": [10.5, 10.5, 29.0], "elements": "O Si O Si O O Si Si O Si O Si O O O O Si O O O O Si Si O O O Si O O O O O Si O O O O Si O O O O Si O O Si Si Si O O O Si O O Si O O O O O O Si Si O O O O O Si Si Si Si O O O O O Hf O Hf O Hf O O O O Hf O O O Hf O O O Hf Hf O O O O O Hf O O O Hf O O O O O Hf Hf Hf Hf Hf Hf O O Hf O O O O Hf Hf O Hf O O Hf O Hf O O O O Hf Hf Hf O O O O O O Tb Mg O Tb O Tb O O Tb O Tb Mg O Tb O O O", "tags": "1100011110000011101010000110011010101000100101000000110010011111111111001212111211112212122112111112212212221221121221222122121222221111221212111111111111111111111", "positions_angstrom": [[5.361, 6.401, 11.211], [6.91, 1.298, 10.622], [5.775, 4.204, 5.615], [0.482, 7.724, 6.258], [7.397, 4.171, 7.625], [2.56, 3.673, 10.067], [4.046, 0.773, 11.818], [5.036, 7.312, 12.553], [1.452, 2.224, 14.532], [7.151, 4.893, 6.178], [1.87, 5.605, 8.493], [2.647, 4.184, 8.504], [4.549, 8.046, 6.516], [10.038, 4.964, 7.489], [6.88, 2.606, 9.679], [8.162, 8.221, 13.5], [5.802, 7.215, 9.891], [0.224, 9.252, 5.714], [7.352, 7.776, 9.94], [6.677, 8.81, 7.629], [5.53, 1.319, 11.446], [1.114, 0.074, 6.166], [10.056, 5.0, 5.858], [2.691, 8.866, 8.419], [0.391, 0.531, 7.534], [0.283, 2.761, 11.416], [1.918, 3.093, 11.429], [0.072, 7.45, 7.833], [1.223, 1.496, 5.385], [10.23, 5.835, 9.991], [10.217, 0.405, 12.616], [8.544, 4.627, 5.354], [3.301, 8.918, 9.917], [0.797, 4.043, 5.378], [2.46, 7.906, 10.881], [3.434, 2.932, 5.669], [7.015, 10.396, 9.831], [5.918, 7.465, 7.147], [4.088, 4.281, 7.768], [10.306, 6.548, 5.376], [2.592, 7.431, 16.089], [8.363, 1.619, 7.719], [0.286, 5.98, 8.514], [8.11, 5.53, 12.86], [2.669, 10.062, 6.22], [1.269, 3.801, 14.198], [9.507, 0.617, 8.342], [7.537, 9.067, 8.974], [5.611, 6.534, 8.439], [2.092, 7.518, 6.206], [8.942, 9.605, 8.446], [4.738, 3.371, 6.572], [8.187, 1.598, 11.588], [9.964, 0.97, 9.857], [7.131, 2.637, 8.109], [1.788, 3.089, 7.631], [10.231, 4.242, 14.017], [5.706, 2.26, 7.342], [6.842, 6.506, 6.21], [5.728, 4.298, 15.921], [3.408, 10.366, 10.631], [9.805, 1.377, 11.411], [7.031, 6.595, 16.611], [1.914, 4.195, 12.66], [2.821, 1.873, 11.927], [4.835, 8.491, 9.772], [4.223, 0.439, 13.381], [0.756, 7.085, 12.898], [2.154, 7.849, 12.489], [7.564, 6.757, 13.732], [1.808, 2.898, 5.994], [3.081, 8.616, 6.854], [7.314, 2.873, 17.969], [2.136, 8.63, 23.401], [5.604, -0.183, 19.659], [5.637, 8.628, 23.397], [5.623, 5.054, 19.661], [0.45, 6.601, 19.227], [7.617, 7.886, 17.447], [3.887, 2.23, 22.963], [2.036, 4.736, 15.308], [3.839, 1.017, 19.236], [0.409, -0.064, 17.756], [0.461, 5.162, 17.764], [3.89, 3.7, 21.572], [7.389, 3.699, 21.581], [5.494, 3.763, 17.946], [2.145, 6.187, 23.346], [3.756, 5.187, 17.708], [0.386, 3.703, 21.585], [7.386, 2.226, 22.968], [2.112, -0.129, 19.788], [7.424, -0.075, 17.836], [9.136, 6.186, 23.353], [3.931, 6.459, 19.311], [0.471, 1.16, 19.361], [1.487, 10.102, 15.496], [5.613, 7.6, 19.171], [2.142, 5.114, 19.762], [2.14, 3.378, 23.393], [7.391, 0.974, 21.382], [5.752, 9.214, 17.63], [3.895, 6.228, 21.387], [0.379, 0.977, 21.387], [9.094, 5.15, 19.708], [5.639, 4.817, 21.869], [0.384, 8.948, 21.587], [7.39, 6.226, 21.39], [5.505, 7.08, 16.559], [3.885, 8.948, 21.58], [9.135, 3.377, 23.401], [9.19, 3.753, 18.068], [2.178, 3.74, 18.195], [3.888, 7.479, 22.974], [2.025, 9.041, 17.117], [0.386, 7.482, 22.981], [9.137, 4.818, 21.877], [2.191, 2.392, 19.642], [5.638, 0.934, 23.333], [7.387, 7.478, 22.977], [3.886, 0.973, 21.381], [9.205, -0.177, 19.7], [7.389, 8.946, 21.583], [5.638, 6.184, 23.347], [9.198, 9.257, 17.816], [0.385, 2.23, 22.971], [7.395, 1.664, 14.3], [5.638, 10.062, 21.864], [0.389, 6.229, 21.395], [9.135, 8.629, 23.405], [2.135, 10.065, 21.87], [5.634, 3.376, 23.394], [7.494, 6.62, 19.399], [3.778, 2.563, 17.66], [0.223, 7.791, 17.329], [9.206, 2.329, 19.473], [2.135, 0.938, 23.338], [9.135, 10.066, 21.871], [7.313, 1.292, 19.307], [2.14, 4.819, 21.871], [3.781, 9.953, 17.75], [9.133, 0.935, 23.344], [0.549, 2.567, 17.722], [5.487, 2.285, 19.455], [9.131, 3.188, 16.172], [5.487, 8.799, 12.419], [10.254, 9.134, 13.881], [1.019, 6.246, 16.196], [9.282, 9.835, 15.79], [10.357, 1.314, 15.896], [2.266, 7.584, 18.96], [4.094, 5.859, 15.398], [7.448, 5.43, 17.692], [1.922, 9.305, 13.066], [6.38, -0.199, 13.936], [3.49, 7.026, 13.106], [7.652, 3.647, 14.692], [2.412, 0.485, 14.031], [5.894, 6.578, 13.765], [10.139, 5.347, 12.049], [5.717, 9.65, 15.786], [9.204, 7.695, 19.414], [7.901, 6.287, 15.293]]}, "notes_on_the_results": {"known_limit": "Where our DFT code holds a lanthanide's 4f shell in the core, it uses pslibrary's PAW files with an added f projector. That projector was set by agreement with VASP, so a repeat in VASP isn't wholly independent. "}, "run_times": ["melt and quench of 2 cells with the learned potential PET-MAD, 64 runs (163 atoms): 2,876 to 5,284 s each on 4 vCPUs (AMD EPYC, Intel Xeon).", "r²SCAN relaxation in our DFT code, 128 runs (163 atoms): 132 to 1,214 s each on 16 vCPUs (AMD EPYC, Intel Xeon).", "HSE06 single point in our DFT code, 4 runs (163 atoms): 536 to 1,090 s each on 16 vCPUs (AMD EPYC, Intel Xeon)."]}